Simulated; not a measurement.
{"formula": "PdAg3", "space_group": "Pm-3m", "property": "optical response and colour of a metal", "method": {"name": "r²SCAN", "program": "dft", "known_error": "In our tests on 21 metals, its reflectance near 633 nm missed the measured one by 4 percentage points in the median, but by 19 to 28 in copper, TiN and AuAl₂, and in an earlier test by 38 in VN."}, "notes": ["The spectrum is that of independent particles, without local fields or spin–orbit coupling. The free electrons' damping isn't calculated, but taken as 0.1 eV. The transitions between bands are smeared by 0.1 eV, and their lifetimes, which would smooth peaks and dips, are left out.", "A reflectance is a flat surface's at normal incidence, and the colour is that of its mirror reflection in daylight. They and ε are means over polarisations. The film is free-standing and has that mean ε, and the sunlight is AM1.5G. The sphere is far smaller than the wavelength, and a value for a range is a mean over photon energy.", "r²SCAN puts the filled d bands of Ag too high, so any transitions from them begin too low, in a true metal by some tenths of an eV.", "The lowest plasmon is taken as the first energy at which ε₁ rises through zero with an ε₂ under 2, or under 5 if that zero is sharp."], "values": {"unscreened_plasma_energy_of_free_electrons_eV": 7.41, "lowest_plasmon_eV": null, "interband_onset_eV": null, "reflectance_percent": {"450 nm": 48, "550 nm": 61, "633 nm": 67, "650 nm": 67}, "permittivity_at_633_nm": {"ε1": -10, "ε2": 11}, "interband_ε2": {"0.5 eV": 1.3, "0.75 eV": 2.3, "1 eV": 13, "1.25 eV": 10, "1.5 eV": 12, "2 eV": 10, "3 eV": 8.5, "5 eV": 3.7}, "plasmonic_quality_−ε1/ε2_at_633_nm": 0.88, "colour_CIELAB": {"L*": 82, "a*": 1, "b*": 12, "C*": 12}, "sunlight_absorbed_by_an_opaque_piece_percent": 30, "daylight_through_a_10_nm_film_percent": 39, "absorption_of_a_small_sphere_in_water_um2_per_um3": {"400 to 700 nm": 27, "700 to 1350 nm": 5.3}, "mean_interband_ε2_from_800_to_2500_nm": 8.1}, "structure": {"cell": {"a": 4.049}, "sites": [["Pd", "1a", 0, 0, 0], ["Ag", "3c", 0, 0.5, 0.5]], "relaxed_in": "r²SCAN", "starting_structure": "a calculated one from the Alexandria database"}, "ground_state": {"method": "r²SCAN", "program": "dft", "energy_above_hull_meV_per_atom": 0, "magnetic_order": "none"}, "notes_on_the_results": {"notes": ["The mean ε₁ first rises through zero at 6.40 eV, but with an ε₂ of 2.7 that is too damped to count as a plasmon. With such a loss a zero counts only if its width is under a fifth of its energy, and this one's width is more than that energy. The mean ε has no plasmon up to 24 eV.", "Up to 8 eV, the mean ε₂ of the transitions between bands has local peaks of 13 at 1.0 eV and 14 at 1.7 eV. It is already over 1 at 0.3 eV, the lowest energy that is looked at, so no onset is given.", "The absorption of a small sphere of it in water has no strong, clear peak between 0.5 and 5 eV, but rises to 94 μm² per μm³ by 5 eV. The sphere's plasmon needs ε₁ near −3.5 and a small ε₂."]}, "run_times": {"this_property": ["r²SCAN single point with independent-particle optics (4 atoms, 864 k-points, 64 bands, k·p interpolation between the k-points): 28 s on 4 vCPUs (AMD EPYC)."]}}